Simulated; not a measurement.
{"formula": "OsB2", "space_group": "Pmmn", "property": "the thermal expansion, the Grüneisen parameter, and the volume and bulk modulus when warm", "method": {"name": "quasi-harmonic phonons, starting from the crystal as relaxed in r²SCAN", "program": "The DFT code; the learned potential PET-OMAD; the learned potential PET-MAD; the learned potential PET-OMat", "settings": {"functional": "PBEsol", "axes": false}, "run_in": "PBEsol", "by_quantity": ["bulk modulus: PBEsol, Reuss's bound at 300 K, on the crystal relaxed again in that", "Grüneisen parameter: PBEsol, quasi-harmonic to first order, at 300 K, on the crystal relaxed again in that", "heat capacity: PBEsol, quasi-harmonic to first order, at constant pressure, with the electrons' part, if any, at 300 K, on the crystal relaxed again in that", "linear thermal expansion: PBEsol, quasi-harmonic to first order, at 300 K, on the crystal relaxed again in that; a mean over directions", "mean linear thermal expansion: PBEsol, quasi-harmonic to first order, on the crystal relaxed again in that; a mean over directions"], "in_general": "Phonons at a few wavevectors are calculated with the crystal pulled and pushed, after relaxing it in the chosen functional. Grüneisen's relation gives the expansion, at the volume of 0 K. Further anharmonicity and magnetic disorder are left out. For 50 simple crystals at 300 K, PBEsol and r²SCAN were typically 5–10% off measurement, and one time in ten a quarter off (Adachi, 2009; Corruccini and Gniewek, 1961; others). The DFT code gives the forces and stresses. Our own scripts take the compliance and the phonons by finite differences, and sum over the modes. Learned potentials, on structures that they relaxed, usually guide the choice of wavevectors and swelling.", "caveats": ["Learned potentials only chose its wavevectors and screened its stability.", "This first-order formula was chosen here over the full quasi-harmonic one because it matched measured expansions better, and this crystal may have been among those compared."]}, "values": {"mean_linear_thermal_expansion_at_300_K_by_PBEsol_in_10⁻⁶/K": 4.7, "mean_linear_thermal_expansion_from_300_to_1000_K_by_PBEsol_in_10⁻⁶/K": 6.3, "mean_Grüneisen_parameter_at_300_K_by_PBEsol": 1.5, "thermal_pressure_coefficient_at_300_K_by_PBEsol_in_MPa/K": 4.48, "Reuss_bulk_modulus_at_300_K_by_PBEsol_in_GPa": "313.9 (and 324.5 at 0 K without vibrations)", "heat_capacity_at_constant_pressure_at_300_K_by_PBEsol_in_J/(K·mol_of_atoms)": 16.5, "volume_at_300_K_with_vibrations_by_PBEsol_in_Å³_per_atom": "9.13 (and 9.05 without them)", "mean_linear_thermal_expansion_at_300_K_in_the_full_quasi-harmonic_approximation_by_PBEsol_in_10⁻⁶/K": 4.8, "share_of_the_positive_part_of_the_expansion_at_300_K_that_modes_with_a_negative_Grüneisen_parameter_cancel_by_PBEsol_in_%": 0}, "structure": {"origin_choice": 2, "cell": {"a": 2.876, "b": 4.683, "c": 4.075}, "sites": [["Os", "2a", 0.25, 0.25, 0.1561], ["B", "4e", 0.25, 0.0557, 0.6388]], "relaxed_in": "r²SCAN", "starting_structure": "a measured one from the Crystallography Open Database"}, "notes_on_the_results": {"notes": ["Thermal expansion, quasi-harmonic to first order, in the DFT code with PBEsol, after relaxing the crystal again in that method, to 9.05 Å³ per atom. The phonons are frozen waves at 4 special wavevectors, in supercells of up to 24 atoms, with the crystal pulled and pushed by up to 0.8%. The wavevectors were chosen by the learned potentials PET-OMAD and PET-MAD, which give 4.5 and 4.3 × 10⁻⁶/K for the mean coefficient, on structures that the potentials relaxed and DFT didn't. In our tests such a set typically missed a denser one's mean coefficient by 1%, and one time in ten by 4%.", "At 300 K the mean linear coefficient is 4.7 × 10⁻⁶/K. The mean coefficient is 1.8 at 100 K, 3.4 at 200 K, 5.5 at 400 K, 6.0 at 500 K, 6.6 at 700 K, 6.9 at 1000 K and 7.0 at 1300 K, and averages 6.3 from 300 to 1000 K. The modes and the stiffness are kept as at 0 K, so a real crystal's coefficient usually rises further when hot.", "At 300 K the coefficient is the mean Grüneisen parameter, 1.50, times the heat capacity, 2.99 J/(K cm³), over three times the bulk modulus, 316.5 GPa by Reuss's bound, all at the volume that zero-point motion gives at 0 K. The first two multiply to the thermal pressure coefficient, by which the pressure rises at fixed volume: 4.48 MPa/K. The full quasi-harmonic approximation, which lets the crystal soften as it swells and here, as a simplification, takes each frequency as a straight line in the strain, gives 4.8 × 10⁻⁶/K, which is no surer.", "The lowest third of the modes, at 152 cm⁻¹ on average and with 98% of their kinetic energy on Os, have a Grüneisen parameter of 1.60, and add 2.4 × 10⁻⁶/K to the mean coefficient. For the middle third (540 cm⁻¹, 98% on B) those are 1.33 and 1.2, and for the highest (711 cm⁻¹, 99% on B) 1.55 and 1.0. In our test, a finer set of wavevectors typically moved such a parameter by under 0.1, but by up to 0.4, and a frequency by up to 6%. No mode at these wavevectors has a negative Grüneisen parameter.", "Zero-point motion changes the static crystal's volume by +0.71%, and warming to 300 K by a further +0.23%, which makes 9.13 Å³ per atom. That takes the bulk modulus from the static crystal's 324.5 GPa to 313.9. The heat capacity at 300 K is 16.4 J/(K·mol of atoms) at constant volume, and 16.5 at constant pressure. Of each, 0.1 is the electrons'.", "The calculated modes' frequencies follow, in cm⁻¹ at the volume of 0 K, with each one's Grüneisen parameter under an even pressure in brackets. At q = (1/4, 0, 0), which stands for 25.0% of the zone: 87 (1.50), 104 (1.19), 149 (1.97), 154 (1.96), 160 (1.57), 203 (1.05), 444 (1.32), 494 (1.28), 508 (0.97), 556 (1.53), 585 (1.39), 640 (1.52), 673 (1.69), 676 (1.53), 690 (1.42), 709 (1.39), 732 (1.71), 790 (1.53). At q = (1/4, 1/2, 0), which stands for 25.0% of the zone: 2 × 114 (1.37), 2 × 150 (2.11), 2 × 172 (1.00), 2 × 465 (1.22), 2 × 538 (1.29), 2 × 635 (1.55), 2 × 662 (1.63), 2 × 715 (1.39), 2 × 725 (1.63). At q = (1/4, 0, 1/2), which stands for 25.0% of the zone: 105 (2.45), 119 (3.00), 150 (0.97), 151 (1.86), 195 (1.16), 199 (1.43), 444 (1.31), 477 (1.32), 501 (1.02), 556 (1.56), 596 (1.35), 611 (1.49), 661 (1.53), 672 (1.53), 681 (1.56), 699 (1.62), 771 (1.61), 819 (1.46). At q = (1/4, 1/2, 1/2), which stands for 25.0% of the zone: 2 × 136 (1.79), 2 × 161 (1.49), 2 × 203 (1.30), 2 × 458 (1.22), 2 × 536 (1.29), 2 × 639 (1.47), 2 × 672 (1.66), 2 × 695 (1.46), 2 × 770 (1.54). Here q is in the reciprocal axes of the conventional cell.", "In DFT the crystal is stable at the wavevectors that were calculated, near the volume that zero-point motion gives it, and hasn't been tested elsewhere. The electrons are smeared by 0.25 eV, which can hide an instability that comes from states near the Fermi level. The crystal is stable throughout the zone in the learned potentials PET-OMAD, PET-MAD and PET-OMat, on structures that the potentials relaxed and DFT didn't. Left out are defects, melting and other changes of phase, and any anharmonicity beyond the modes' shift with strain."], "on_the_method": {"caveats": ["The wavevectors were chosen by the learned potentials PET-OMAD and PET-MAD, which give 4.5 and 4.3 × 10⁻⁶/K for the mean coefficient, on structures that the potentials relaxed and DFT didn't. In our tests such a set typically missed a denser one's mean coefficient by 1%, and one time in ten by 4%.", "For the middle third (540 cm⁻¹, 98% on B) those are 1.33 and 1.2, and for the highest (711 cm⁻¹, 99% on B) 1.55 and 1.0. In our test, a finer set of wavevectors typically moved such a parameter by under 0.1, but by up to 0.4, and a frequency by up to 6%."]}}, "run_times": {"this_calculation": ["PBEsol single point, 18 runs (6 atoms): from 3 s (168 k-points) to 8 s (1,584 k-points) on 4 vCPUs (AMD EPYC), summing to 1.9 min.", "PBEsol single point, 24 runs (24 atoms): from 7 s to 18 s (both of those: 128 k-points) on 16 vCPUs (AMD EPYC), summing to 3.5 min.", "PBEsol relaxation (6 atoms, 672 k-points, 6 steps): 7 s on 4 vCPUs (AMD EPYC).", "PBEsol relaxation (6 atoms, 1,584 k-points, 4 steps): 8 s on 16 vCPUs (AMD EPYC).", "The learned potential PET-OMAD, relaxation, and quasi-harmonic phonons in supercells (6-atom unit cell): 39 s on 4 vCPUs (AMD EPYC).", "The learned potential PET-MAD, relaxation, and quasi-harmonic phonons in supercells (6-atom unit cell): 59 s on 4 vCPUs (AMD EPYC).", "The learned potential PET-OMat, relaxation, and quasi-harmonic phonons in supercells (6-atom unit cell): 37 s on 4 vCPUs (AMD EPYC).", "Together these used 75 vCPU-minutes."]}}